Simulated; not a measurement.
{"material": "TiN on O-terminated diamond(001)", "family": "contacts to diamond", "design": {"semiconductor": "diamond", "face": "(001)", "contact": "TiN", "termination": "O"}, "name": "TiN on O-terminated diamond(001)", "semiconductor": "diamond", "semiconductor_face": "(001)", "contact": "TiN", "contact_structure": "rock salt", "contact_space_group": "Fm-3m", "spin": "none, so any magnetic order is left out", "terminating_element": "O", "segregated_element": null, "method": "Periodic cells of alternating semiconductor and contact, each with two interfaces and its own orientation of the contact, which takes the strain. The learned potential PET-MAD chose each cell's endings and arrangement. Our DFT code then relaxed all but the semiconductor's middle in r²SCAN (PAW, 480 eV). A barrier joins r²SCAN's Fermi level to the bulk's HSE06 band edges through the electrostatic potential in that middle, with spin–orbit coupling in the valence edge. It and the interface energy are means of the cell's two interfaces. The interface energy is against the bulk semiconductor and the strained contact, whose strain energy is the learned potential's, at the chemical potentials given, which are in the middle of any range that is left free, and against the pure element for any added atoms. That with no reservoir has each cell at the potentials that favour it least, of those that the two crystals allow. A relaxation has settled once its forces are under 0.12 eV/Å and the next step promises under 0.03 eV, or once they are under 0.35 eV/Å and two steps have gained under 0.03 eV.", "check_against_measurements": {"summary": "This method failed its comparison with measurements on such contacts. Against published hole barriers of 38 contacts on bare or terminated diamond, it was 0.62 eV off (root mean square), and 0.31 eV too high on average. The difference between two contacts or terminations was 0.66 eV off, which ties with the 0.67 eV of predicting none. Compounds and interface energies are unchecked. That comparison came before terminated faces were made to keep their order, and a rerun of most of those cases was no better. The calculated gap is 5.30 eV, against a measured 5.47 (as quoted by Baumann and Nemanich, Journal of Applied Physics 83, 2072, 1998). So these values are this method's, and aren't known to be a real contact's.", "properties": {}}, "notes": ["the interface energy includes the added atoms' binding, against their own gas or crystal, so it can be negative", "every interface is clean and at 0 K; the search lets the outer 3 to 4 Å of each crystal mix, which for a reactive metal can take up most or all of the contact, as that may be only 11 Å thick", "the search is short and can miss the lowest arrangement, and the barriers have no image lowering or band bending", "the k-mesh is shifted to leave out the zone's centre, so states at a band's very edge aren't sampled; a negative barrier means that the Fermi level lies in the band, and its size is rough", "VASP supplied the band edges' small steps from the k-mesh to the true extrema, and the spin–orbit shift", "each face has one terminating atom for each of its outer atoms, and the search favoured arrangements that keep that layer on it under the contact"], "electron_barrier_eV": 3.2, "hole_barrier_eV": 2.09, "hse06_band_gap_eV": 5.3, "interface_energy_J_per_m2": -4.27, "interface_energy_with_no_reservoir_J_per_m2": -2.37, "values_are": "means over the cells", "cells_without_a_result": 0, "barrier_standard_error_eV": 0.37, "barrier_standard_error_is": "from the 0.52 eV by which such a contact's cells usually scatter", "chemical_potentials_against_the_elements_eV": {"C": 0.0, "Ti": -1.95, "N": -1.95}, "cells": [{"contact_face": "(111)", "contact_strains_percent": [1.0, -2.9], "area_angstrom2": 38.0, "formula": "C126N25O12Ti29", "electron_barrier_eV": 3.38, "hole_barrier_eV": 1.91, "interface_energy_J_per_m2": -4.24, "rough_electron_barriers_at_the_semiconductors_upper_and_lower_faces_from_the_field_in_its_middle_eV": [3.51, 3.26], "k_mesh": [6, 4, 1], "largest_force_eV_per_angstrom": 0.319, "relaxation_settled": true, "thickest_mixed_layer_angstrom": 0.0, "contact_atoms": 54, "contact_atoms_over_3.6_angstrom_from_the_semiconductors": 45, "structure_from_the_learned_potential": {"lattice_angstrom": [[-5.035, 0.0, 0.0], [-2.518, -7.553, 0.0], [-3.103, -3.752, 35.23]], "species": ["Ti", "Ti", "Ti", "Ti", "Ti", "N", "N", "N", "N", "N", "Ti", "Ti", "Ti", "Ti", "Ti", "O", "O", "O", "O", "O", "O", "C", "C", "C", "C", "C", "C", "C", "C", "C", "C", "C", "C", "C", "C", "C", "C", "C", "C", "C", "C", "C", "C", "C", "C", "C", "C", "C", "C", "C", "C", "C", "C", "C", "C", "C", "C", "C", "C", "C", "C", "C", "C", "C", "C", "C", "C", "C", "C", "C", "C", "C", "C", "C", "C", "C", "C", "C", "C", "C", "C", "C", "C", "C", "C", "C", "C", "C", "C", "C", "C", "C", "C", "C", "C", "C", "C", "C", "C", "C", "C", "C", "C", "C", "C", "C", "C", "C", "C", "C", "C", "C", "C", "C", "C", "C", "C", "C", "C", "C", "C", "C", "C", "C", "C", "C", "C", "C", "C", "C", "C", "C", "C", "C", "C", "C", "C", "C", "C", "C", "C", "C", "C", "C", "C", "C", "C", "O", "O", "O", "O", "O", "O", "Ti", "Ti", "Ti", "Ti", "N", "N", "N", "N", "N", "Ti", "Ti", "Ti", "Ti", "Ti", "N", "N", "N", "N", "N", "Ti", "Ti", "Ti", "Ti", "Ti", "N", "N", "N", "N", "N", "Ti", "Ti", "Ti", "Ti", "Ti", "N", "N", "N", "N", "N"], "cartesian_positions_angstrom": [[-3.431, -4.942, -13.092], [-0.916, -0.415, -13.075], [-5.974, -6.462, -13.071], [-3.435, -1.923, -13.066], [-5.97, -3.417, -13.056], [-1.764, -4.948, -11.865], [-4.212, -6.455, -11.824], [-4.304, -0.42, -11.811], [-4.222, -3.424, -11.807], [-1.768, -1.919, -11.792], [-5.074, -4.955, -10.798], [-2.581, -0.346, -10.751], [-5.111, -1.956, -10.661], [-2.512, -3.498, -10.552], [-2.482, -6.408, -10.534], [-1.212, -0.103, -9.334], [-3.726, -4.974, -9.342], [-6.375, -5.094, -9.311], [-6.338, -7.526, -9.266], [-3.738, -2.48, -9.27], [-1.248, -2.602, -9.214], [-1.25, -0.433, -7.979], [-3.775, -4.608, -7.989], [-6.308, -5.449, -7.968], [-6.294, -7.144, -7.956], [-3.773, -2.905, -7.961], [-1.258, -2.124, -7.935], [-5.039, -5.024, -7.169], [-2.515, -0.003, -7.156], [-2.526, -5.028, -7.146], [-5.038, -0.003, -7.141], [-5.03, -2.52, -7.125], [-2.514, -2.523, -7.121], [-4.98, -6.289, -6.26], [-2.585, -6.29, -6.247], [-5.094, -3.779, -6.232], [-2.458, -3.778, -6.221], [-4.982, -1.259, -6.228], [-2.577, -1.258, -6.234], [-6.297, -6.298, -5.375], [-3.779, -3.779, -5.359], [-1.264, -1.255, -5.355], [-3.784, -6.292, -5.333], [-1.258, -3.78, -5.314], [-3.777, -1.254, -5.324], [-6.294, -7.546, -4.453], [-3.777, -5.034, -4.452], [-6.294, -5.047, -4.452], [-3.776, -7.554, -4.453], [-1.259, -2.51, -4.45], [-3.776, -2.52, -4.452], [-5.036, -5.036, -3.561], [-5.036, -2.518, -3.561], [-2.518, -5.036, -3.561], [-2.518, -2.518, -3.561], [-2.518, 0.0, -3.561], [0.0, 0.0, -3.561], [-5.036, -3.777, -2.67], [-5.036, -1.259, -2.67], [-2.518, -3.777, -2.67], [-2.518, -1.259, -2.67], [-5.036, -6.294, -2.67], [-2.518, -6.294, -2.67], [-3.777, -6.294, -1.78], [-3.777, -3.777, -1.78], [-6.294, -6.294, -1.78], [-6.294, -3.777, -1.78], [-1.259, -1.259, -1.78], [-3.777, -1.259, -1.78], [-3.777, -5.036, -0.89], [-3.777, -2.518, -0.89], [-6.294, -5.036, -0.89], [-1.259, -2.518, -0.89], [-1.259, 0.0, -0.89], [-3.777, 0.0, -0.89], [-2.518, -7.553, 0.0], [-2.518, -5.036, 0.0], [-5.036, -7.553, 0.0], [-5.036, -5.036, 0.0], [-5.036, -2.518, 0.0], [-2.518, -2.518, 0.0], [-2.518, -6.294, 0.89], [-2.518, -3.777, 0.89], [-5.036, -6.294, 0.89], [-5.036, -3.777, 0.89], [-5.036, -1.259, 0.89], [-2.518, -1.259, 0.89], [-3.777, -1.259, 1.78], [-6.294, -6.294, 1.78], [-1.259, -1.259, 1.78], [-3.777, -6.294, 1.78], [-3.777, -3.777, 1.78], [-1.259, -3.777, 1.78], [-6.294, -7.553, 2.67], [-6.294, -5.036, 2.67], [-3.777, -7.553, 2.67], [-3.777, -5.036, 2.67], [-3.777, -2.518, 2.67], [-1.259, -2.518, 2.67], [-2.518, -2.518, 3.561], [-5.036, -7.553, 3.561], [-5.036, -2.518, 3.561], [-2.518, -7.553, 3.561], [-2.518, -5.036, 3.561], [-5.036, -5.036, 3.561], [-5.036, -1.261, 4.447], [-2.516, -6.292, 4.448], [-5.038, -6.299, 4.452], [-2.516, -3.771, 4.451], [-2.52, -1.255, 4.45], [-5.036, -3.779, 4.452], [-1.259, -3.777, 5.34], [-3.773, -6.299, 5.337], [-1.257, -1.266, 5.336], [-6.299, -6.297, 5.346], [-3.781, -1.259, 5.341], [-3.776, -3.778, 5.341], [-1.257, -2.519, 6.229], [-6.299, -5.035, 6.231], [-3.767, -7.561, 6.227], [-3.774, -5.04, 6.225], [-3.788, -0.004, 6.239], [-3.78, -2.516, 6.229], [-2.514, -0.01, 7.079], [-5.037, -5.015, 7.102], [-2.514, -2.542, 7.101], [-2.521, -5.06, 7.132], [-5.038, -2.491, 7.131], [-2.524, -7.557, 7.174], [-5.041, -6.291, 7.933], [-2.518, -1.278, 7.946], [-5.038, -3.704, 8.003], [-2.519, -3.842, 8.007], [-2.519, -6.302, 8.088], [-5.038, -1.256, 8.096], [-6.22, -6.298, 8.908], [-3.783, -3.77, 8.906], [-1.258, -3.778, 8.911], [-3.698, -1.271, 8.911], [-3.863, -6.29, 8.911], [-1.337, -1.266, 8.932], [-3.351, -0.014, 9.706], [-5.876, -5.028, 9.713], [-4.208, -5.006, 9.713], [-4.233, -7.542, 9.723], [-3.359, -2.536, 9.748], [-1.67, -2.539, 9.751], [-3.752, -0.083, 11.021], [-3.8, -5.003, 11.026], [-6.3, -5.106, 11.021], [-3.893, -7.513, 11.071], [-3.677, -2.555, 11.08], [-1.342, -2.555, 11.096], [-2.478, -3.915, 12.143], [-2.5, -1.268, 12.225], [-5.016, -5.643, 12.437], [-2.51, -7.245, 12.439], [-3.268, -5.667, 13.474], [-5.831, -4.206, 13.502], [-0.796, -1.091, 13.51], [-5.8, -7.19, 13.514], [-3.216, -2.646, 13.568], [-4.089, -4.131, 14.686], [-4.094, -1.172, 14.7], [-1.516, -2.657, 14.707], [-6.656, -5.681, 14.784], [-4.14, -7.17, 14.8], [-4.91, -2.654, 15.971], [-2.409, -1.153, 15.976], [-2.422, -7.203, 15.987], [-4.939, -5.648, 15.984], [-2.41, -4.151, 15.97], [-3.242, -5.672, 17.199], [-5.755, -4.16, 17.194], [-3.236, -2.652, 17.194], [-0.719, -1.142, 17.198], [-5.76, -7.18, 17.2], [-4.063, -4.162, 18.445], [-1.546, -2.652, 18.445], [-4.064, -1.142, 18.447], [-4.063, -7.186, 18.446], [-6.581, -5.67, 18.446], [-2.372, -7.181, 19.682], [-4.891, -5.67, 19.683], [-2.375, -4.165, 19.681], [-4.891, -2.654, 19.681], [-2.375, -1.14, 19.678], [-3.195, -5.678, 20.919], [-5.716, -4.163, 20.916], [-3.197, -2.657, 20.908], [-0.684, -1.14, 20.916], [-5.711, -7.179, 20.915]]}, "structure_relaxed_in_r2scan": {"lattice_angstrom": [[-5.035, 0.0, 0.0], [-2.518, -7.553, 0.0], [-3.212, -3.632, 35.201]], "species": ["Ti", "Ti", "Ti", "Ti", "Ti", "N", "N", "N", "N", "N", "Ti", "Ti", "Ti", "Ti", "Ti", "O", "O", "O", "O", "O", "O", "C", "C", "C", "C", "C", "C", "C", "C", "C", "C", "C", "C", "C", "C", "C", "C", "C", "C", "C", "C", "C", "C", "C", "C", "C", "C", "C", "C", "C", "C", "C", "C", "C", "C", "C", "C", "C", "C", "C", "C", "C", "C", "C", "C", "C", "C", "C", "C", "C", "C", "C", "C", "C", "C", "C", "C", "C", "C", "C", "C", "C", "C", "C", "C", "C", "C", "C", "C", "C", "C", "C", "C", "C", "C", "C", "C", "C", "C", "C", "C", "C", "C", "C", "C", "C", "C", "C", "C", "C", "C", "C", "C", "C", "C", "C", "C", "C", "C", "C", "C", "C", "C", "C", "C", "C", "C", "C", "C", "C", "C", "C", "C", "C", "C", "C", "C", "C", "C", "C", "C", "C", "C", "C", "C", "C", "C", "O", "O", "O", "O", "O", "O", "Ti", "Ti", "Ti", "Ti", "N", "N", "N", "N", "N", "Ti", "Ti", "Ti", "Ti", "Ti", "N", "N", "N", "N", "N", "Ti", "Ti", "Ti", "Ti", "Ti", "N", "N", "N", "N", "N", "Ti", "Ti", "Ti", "Ti", "Ti", "N", "N", "N", "N", "N"], "cartesian_positions_angstrom": [[-3.394, -5.036, -13.087], [-0.868, -0.487, -13.053], [-5.929, -6.559, -13.051], [-3.384, -2.023, -13.051], [-5.936, -3.505, -13.051], [-1.701, -5.032, -11.864], [-4.185, -6.543, -11.801], [-4.249, -0.506, -11.807], [-4.179, -3.527, -11.814], [-1.717, -2.004, -11.815], [-5.011, -5.034, -10.773], [-2.522, -0.478, -10.712], [-5.035, -2.041, -10.704], [-2.455, -3.588, -10.577], [-2.442, -6.481, -10.584], [-1.24, -0.018, -9.28], [-3.729, -5.003, -9.297], [-6.365, -5.098, -9.312], [-6.336, -7.566, -9.26], [-3.742, -2.54, -9.279], [-1.272, -2.529, -9.256], [-1.25, -0.403, -7.964], [-3.766, -4.633, -7.966], [-6.297, -5.45, -7.969], [-6.292, -7.155, -7.957], [-3.769, -2.921, -7.963], [-1.257, -2.124, -7.956], [-5.03, -5.04, -7.154], [-2.516, -0.005, -7.139], [-2.511, -5.038, -7.136], [-5.03, -0.002, -7.131], [-5.031, -2.515, -7.136], [-2.51, -2.521, -7.129], [-4.989, -6.298, -6.232], [-2.585, -6.298, -6.227], [-5.09, -3.779, -6.238], [-2.464, -3.778, -6.224], [-4.985, -1.26, -6.224], [-2.581, -1.261, -6.227], [-6.305, -6.294, -5.357], [-3.781, -3.779, -5.357], [-1.266, -1.256, -5.357], [-3.786, -6.291, -5.32], [-1.256, -3.775, -5.322], [-3.782, -1.26, -5.318], [-6.294, -7.55, -4.449], [-3.778, -5.03, -4.449], [-6.294, -5.039, -4.452], [-3.777, -7.555, -4.45], [-1.258, -2.51, -4.45], [-3.777, -2.525, -4.448], [-5.036, -5.036, -3.561], [-5.036, -2.518, -3.561], [-2.518, -5.036, -3.561], [-2.518, -2.518, -3.561], [-2.518, 0.0, -3.561], [0.0, 0.0, -3.561], [-5.036, -3.777, -2.67], [-5.036, -1.259, -2.67], [-2.518, -3.777, -2.67], [-2.518, -1.259, -2.67], [-5.036, -6.294, -2.67], [-2.518, -6.294, -2.67], [-3.777, -6.294, -1.78], [-3.777, -3.777, -1.78], [-6.294, -6.294, -1.78], [-6.294, -3.777, -1.78], [-1.259, -1.259, -1.78], [-3.777, -1.259, -1.78], [-3.777, -5.036, -0.89], [-3.777, -2.518, -0.89], [-6.294, -5.036, -0.89], [-1.259, -2.518, -0.89], [-1.259, 0.0, -0.89], [-3.777, 0.0, -0.89], [-2.518, -7.553, 0.0], [-2.518, -5.036, 0.0], [-5.036, -7.553, 0.0], [-5.036, -5.036, 0.0], [-5.036, -2.518, 0.0], [-2.518, -2.518, 0.0], [-2.518, -6.294, 0.89], [-2.518, -3.777, 0.89], [-5.036, -6.294, 0.89], [-5.036, -3.777, 0.89], [-5.036, -1.259, 0.89], [-2.518, -1.259, 0.89], [-3.777, -1.259, 1.78], [-6.294, -6.294, 1.78], [-1.259, -1.259, 1.78], [-3.777, -6.294, 1.78], [-3.777, -3.777, 1.78], [-1.259, -3.777, 1.78], [-6.294, -7.553, 2.67], [-6.294, -5.036, 2.67], [-3.777, -7.553, 2.67], [-3.777, -5.036, 2.67], [-3.777, -2.518, 2.67], [-1.259, -2.518, 2.67], [-2.518, -2.518, 3.561], [-5.036, -7.553, 3.561], [-5.036, -2.518, 3.561], [-2.518, -7.553, 3.561], [-2.518, -5.036, 3.561], [-5.036, -5.036, 3.561], [-5.038, -1.261, 4.45], [-2.516, -6.292, 4.449], [-5.036, -6.296, 4.451], [-2.514, -3.774, 4.448], [-2.522, -1.255, 4.451], [-5.032, -3.781, 4.45], [-1.257, -3.776, 5.339], [-3.772, -6.297, 5.338], [-1.258, -1.258, 5.34], [-6.298, -6.292, 5.341], [-3.784, -1.255, 5.342], [-3.772, -3.776, 5.339], [-1.257, -2.516, 6.228], [-6.303, -5.034, 6.229], [-3.769, -7.554, 6.232], [-3.777, -5.037, 6.225], [-3.789, 0.002, 6.234], [-3.782, -2.515, 6.227], [-2.518, -0.002, 7.079], [-5.039, -5.012, 7.098], [-2.519, -2.54, 7.104], [-2.524, -5.056, 7.133], [-5.038, -2.493, 7.133], [-2.523, -7.558, 7.178], [-5.039, -6.286, 7.93], [-2.519, -1.272, 7.94], [-5.038, -3.707, 8.009], [-2.522, -3.84, 8.012], [-2.523, -6.296, 8.086], [-5.038, -1.26, 8.098], [-6.223, -6.292, 8.903], [-3.783, -3.765, 8.916], [-1.261, -3.774, 8.918], [-3.702, -1.265, 8.913], [-3.859, -6.285, 8.912], [-1.336, -1.259, 8.93], [-3.353, -0.007, 9.713], [-5.876, -5.028, 9.718], [-4.208, -5.006, 9.726], [-4.222, -7.539, 9.726], [-3.353, -2.526, 9.756], [-1.686, -2.532, 9.757], [-3.737, -0.063, 11.028], [-3.801, -5.012, 11.04], [-6.311, -5.096, 11.024], [-3.875, -7.519, 11.06], [-3.677, -2.538, 11.088], [-1.349, -2.542, 11.104], [-2.49, -3.902, 12.178], [-2.497, -1.249, 12.271], [-5.048, -5.602, 12.467], [-2.522, -7.19, 12.425], [-3.297, -5.646, 13.483], [-5.857, -4.177, 13.526], [-0.819, -1.048, 13.521], [-5.824, -7.152, 13.514], [-3.236, -2.617, 13.577], [-4.086, -4.095, 14.656], [-4.105, -1.141, 14.657], [-1.505, -2.634, 14.715], [-6.709, -5.662, 14.786], [-4.195, -7.143, 14.799], [-4.938, -2.622, 15.979], [-2.443, -1.127, 15.974], [-2.459, -7.171, 15.989], [-4.972, -5.62, 15.985], [-2.438, -4.112, 15.972], [-3.277, -5.626, 17.233], [-5.792, -4.157, 17.22], [-3.289, -2.613, 17.182], [-0.754, -1.088, 17.231], [-5.805, -7.159, 17.233], [-4.104, -4.128, 18.432], [-1.584, -2.622, 18.42], [-4.1, -1.116, 18.442], [-4.106, -7.147, 18.439], [-6.626, -5.642, 18.442], [-2.406, -7.149, 19.641], [-4.939, -5.642, 19.653], [-2.414, -4.118, 19.654], [-4.918, -2.628, 19.639], [-2.408, -1.116, 19.658], [-3.252, -5.644, 20.903], [-5.762, -4.132, 20.9], [-3.254, -2.621, 20.902], [-0.729, -1.113, 20.888], [-5.773, -7.154, 20.901]]}}, {"contact_face": "(111)", "contact_strains_percent": [-2.9, -3.9], "area_angstrom2": 50.7, "formula": "C152N35O16Ti42", "electron_barrier_eV": 3.02, "hole_barrier_eV": 2.28, "interface_energy_J_per_m2": -4.29, "k_mesh": [6, 4, 1], "largest_force_eV_per_angstrom": 0.266, "relaxation_settled": true, "thickest_mixed_layer_angstrom": 0.0, "contact_atoms": 77, "contact_atoms_over_3.6_angstrom_from_the_semiconductors": 63, "structure_from_the_learned_potential": {"lattice_angstrom": [[-5.035, 0.0, 0.0], [-2.518, -10.071, 0.0], [2.722, 3.289, 33.794]], "species": ["Ti", "Ti", "Ti", "Ti", "Ti", "Ti", "Ti", "N", "N", "N", "N", "N", "N", "N", "Ti", "Ti", "Ti", "Ti", "Ti", "Ti", "Ti", "O", "O", "O", "O", "O", "O", "O", "O", "C", "C", "C", "C", "C", "C", "C", "C", "C", "C", "C", "C", "C", "C", "C", "C", "C", "C", "C", "C", "C", "C", "C", "C", "C", "C", "C", "C", "C", "C", "C", "C", "C", "C", "C", "C", "C", "C", "C", "C", "C", "C", "C", "C", "C", "C", "C", "C", "C", "C", "C", "C", "C", "C", "C", "C", "C", "C", "C", "C", "C", "C", "C", "C", "C", "C", "C", "C", "C", "C", "C", "C", "C", "C", "C", "C", "C", "C", "C", "C", "C", "C", "C", "C", "C", "C", "C", "C", "C", "C", "C", "C", "C", "C", "C", "C", "C", "C", "C", "C", "C", "C", "C", "C", "C", "C", "C", "C", "C", "C", "C", "C", "C", "C", "C", "C", "C", "C", "C", "C", "C", "C", "C", "C", "C", "C", "C", "C", "C", "C", "C", "C", "C", "C", "C", "C", "C", "C", "C", "C", "C", "C", "C", "C", "C", "C", "C", "C", "C", "C", "C", "C", "O", "O", "O", "O", "O", "O", "O", "O", "Ti", "Ti", "Ti", "Ti", "Ti", "Ti", "Ti", "N", "N", "N", "N", "N", "N", "N", "Ti", "Ti", "Ti", "Ti", "Ti", "Ti", "Ti", "N", "N", "N", "N", "N", "N", "N", "Ti", "Ti", "Ti", "Ti", "Ti", "Ti", "Ti", "N", "N", "N", "N", "N", "N", "N", "Ti", "Ti", "Ti", "Ti", "Ti", "Ti", "Ti", "N", "N", "N", "N", "N", "N", "N"], "cartesian_positions_angstrom": [[-4.553, -6.209, -12.25], [-2.038, -7.65, -12.25], [-2.03, -4.766, -12.239], [-4.549, -9.09, -12.237], [-4.542, -0.456, -12.224], [-4.535, -3.325, -12.217], [-2.019, -1.897, -12.215], [-5.418, -7.643, -11.017], [-5.404, -4.79, -10.999], [-2.842, -6.213, -10.978], [-2.873, -0.439, -10.964], [-2.848, -9.086, -10.954], [-5.366, -1.9, -10.928], [-2.844, -3.331, -10.92], [-3.734, -7.634, -9.871], [-3.718, -4.805, -9.844], [-1.176, -0.443, -9.795], [-3.65, -1.861, -9.72], [-1.138, -3.378, -9.724], [-6.214, -9.025, -9.692], [-6.211, -6.237, -9.684], [-5.156, -4.939, -8.422], [-5.119, -7.596, -8.412], [-2.411, -7.545, -8.412], [-2.671, -0.176, -8.415], [-2.473, -5.093, -8.368], [-5.122, -2.362, -8.365], [-2.528, -9.966, -8.329], [-2.501, -2.652, -8.329], [-5.481, -5.014, -7.067], [-5.464, -7.563, -7.063], [-2.062, -7.55, -7.068], [-2.967, -0.056, -7.062], [-2.081, -5.041, -7.051], [-4.629, 0.002, -7.035], [-2.101, -2.524, -7.03], [-5.466, -2.472, -7.04], [-5.094, -6.29, -6.269], [-5.098, -8.828, -6.276], [-2.423, -6.299, -6.24], [-5.111, -3.77, -6.253], [-2.435, -8.805, -6.24], [-2.433, -3.783, -6.224], [-2.541, -1.273, -6.227], [-5.056, -1.245, -6.224], [-3.777, -3.784, -5.414], [-3.766, -6.302, -5.425], [-3.774, -8.814, -5.425], [-3.792, -1.329, -5.325], [-1.268, -1.186, -5.329], [-6.276, -6.295, -5.272], [-6.281, -8.82, -5.284], [-1.253, -3.77, -5.262], [-3.776, -5.042, -4.5], [-3.78, -7.563, -4.501], [-3.779, -2.544, -4.456], [-3.781, -10.046, -4.456], [-3.78, -0.017, -4.435], [-1.263, -2.496, -4.432], [-6.288, -5.033, -4.409], [-6.286, -7.56, -4.415], [-5.036, -10.071, -3.561], [-5.036, -7.553, -3.561], [-5.036, -5.036, -3.561], [-2.518, -10.071, -3.561], [-2.518, -7.553, -3.561], [-2.518, -5.036, -3.561], [-2.518, -2.518, -3.561], [-5.036, -2.518, -3.561], [-5.036, -8.812, -2.67], [-5.036, -6.294, -2.67], [-5.036, -3.777, -2.67], [-2.518, -8.812, -2.67], [-2.518, -6.294, -2.67], [-2.518, -3.777, -2.67], [-2.518, -1.259, -2.67], [-5.036, -1.259, -2.67], [-1.259, -1.259, -1.78], [-3.777, -8.812, -1.78], [-3.777, -6.294, -1.78], [-3.777, -1.259, -1.78], [-6.294, -8.812, -1.78], [-6.294, -6.294, -1.78], [-1.259, -3.777, -1.78], [-3.777, -3.777, -1.78], [-3.777, -10.071, -0.89], [-3.777, -7.553, -0.89], [-3.777, -5.036, -0.89], [-3.777, 0.0, -0.89], [-6.294, -7.553, -0.89], [-6.294, -5.036, -0.89], [-1.259, -2.518, -0.89], [-3.777, -2.518, -0.89], [-5.036, -2.518, 0.0], [-2.518, -10.071, 0.0], [-2.518, -7.553, 0.0], [-2.518, -2.518, 0.0], [-5.036, -10.071, 0.0], [-5.036, -7.553, 0.0], [-5.036, -5.036, 0.0], [-2.518, -5.036, 0.0], [-5.036, -1.259, 0.89], [-2.518, -8.812, 0.89], [-2.518, -6.294, 0.89], [-2.518, -1.259, 0.89], [-5.036, -8.812, 0.89], [-5.036, -6.294, 0.89], [-5.036, -3.777, 0.89], [-2.518, -3.777, 0.89], [-3.777, -3.777, 1.78], [-3.777, -1.259, 1.78], [-6.294, -8.812, 1.78], [-1.259, -3.777, 1.78], [-1.259, -1.259, 1.78], [-3.777, -8.812, 1.78], [-3.777, -6.294, 1.78], [-6.294, -6.294, 1.78], [-3.777, -2.518, 2.67], [-6.294, -10.071, 2.67], [-6.294, -7.553, 2.67], [-1.259, -2.518, 2.67], [-3.777, -10.071, 2.67], [-3.777, -7.553, 2.67], [-3.777, -5.036, 2.67], [-1.259, -5.036, 2.67], [-2.518, -5.036, 3.561], [-2.518, -2.518, 3.561], [-5.036, -10.071, 3.561], [-5.036, -5.036, 3.561], [-5.036, -2.518, 3.561], [-2.518, -10.071, 3.561], [-2.518, -7.553, 3.561], [-5.036, -7.553, 3.561], [-5.035, -3.76, 4.447], [-2.516, -3.761, 4.446], [-5.03, -6.307, 4.446], [-2.515, -6.309, 4.448], [-2.517, -1.271, 4.451], [-2.524, -8.802, 4.453], [-5.04, -8.803, 4.45], [-5.04, -1.27, 4.451], [-1.257, -3.763, 5.334], [-3.774, -3.767, 5.333], [-3.774, -6.309, 5.336], [-6.289, -6.307, 5.334], [-1.262, -1.267, 5.342], [-3.778, -1.272, 5.34], [-3.786, -8.8, 5.34], [-6.298, -8.8, 5.342], [-1.253, -5.036, 6.171], [-3.769, -5.036, 6.174], [-3.785, -10.069, 6.189], [-3.785, -0.001, 6.186], [-3.778, -7.558, 6.278], [-1.255, -2.512, 6.272], [-6.301, -7.552, 6.279], [-3.772, -2.52, 6.275], [-2.507, -5.031, 7.024], [-5.026, -5.04, 7.023], [-0.012, -0.002, 7.043], [-5.048, -10.062, 7.051], [-2.529, -7.561, 7.204], [-5.034, -7.557, 7.202], [-5.037, -2.524, 7.196], [-2.507, -2.515, 7.2], [-5.036, -3.866, 8.003], [-2.502, -3.854, 8.005], [-2.517, -6.21, 7.993], [-2.531, -8.901, 8.026], [-5.051, -1.182, 8.018], [-5.017, -6.217, 8.003], [-2.528, -1.179, 8.035], [-5.044, -8.885, 8.047], [-3.767, -4.164, 8.776], [-6.287, -5.916, 8.775], [-1.243, -4.287, 8.828], [-3.755, -5.794, 8.832], [-3.786, -9.248, 8.849], [-6.317, -9.25, 8.844], [-3.8, -0.825, 8.84], [-1.268, -0.838, 8.841], [-3.742, -3.58, 10.022], [-6.258, -6.501, 10.019], [-1.189, -4.055, 10.195], [-1.227, -1.319, 10.158], [-3.858, -1.191, 10.172], [-3.75, -8.779, 10.169], [-6.388, -8.882, 10.182], [-3.69, -6.03, 10.206], [-2.636, -7.271, 11.402], [-5.158, -2.897, 11.43], [-0.109, -0.031, 11.45], [-2.716, -4.395, 11.521], [-5.216, -5.769, 11.542], [-2.599, -1.451, 11.632], [-5.114, -8.69, 11.646], [-3.495, -2.92, 12.692], [-6.016, -4.335, 12.725], [-6.017, -7.233, 12.701], [-0.906, -1.476, 12.748], [-3.491, -5.822, 12.731], [-3.479, -0.04, 12.756], [-3.421, -8.673, 12.759], [-1.804, -2.914, 13.983], [-4.326, -4.346, 13.987], [-4.307, -1.488, 14.0], [-1.808, -5.804, 13.988], [-4.318, -7.236, 13.989], [-6.822, -8.666, 14.005], [-1.768, -0.041, 14.012], [-5.145, -8.675, 15.263], [-2.642, -7.233, 15.255], [-5.163, -5.795, 15.242], [-2.631, -1.479, 15.26], [-0.107, -0.042, 15.266], [-2.646, -4.357, 15.241], [-5.163, -2.92, 15.25], [-0.963, -1.483, 16.526], [-3.476, -0.041, 16.528], [-3.478, -8.671, 16.53], [-6.008, -4.359, 16.513], [-3.486, -2.92, 16.516], [-6.0, -7.233, 16.52], [-3.489, -5.794, 16.515], [-1.8, -0.041, 17.782], [-6.835, -8.674, 17.782], [-4.323, -7.236, 17.778], [-1.812, -2.92, 17.773], [-4.323, -1.481, 17.778], [-1.812, -5.798, 17.772], [-4.332, -4.36, 17.771], [-5.175, -2.919, 19.028], [-2.651, -1.477, 19.032], [-0.13, -0.04, 19.041], [-5.173, -5.8, 19.03], [-2.658, -4.361, 19.022], [-5.164, -8.673, 19.042], [-2.65, -7.239, 19.036], [-0.979, -1.478, 20.298], [-3.486, -0.04, 20.308], [-3.485, -8.676, 20.311], [-6.022, -4.362, 20.286], [-3.5, -2.92, 20.289], [-6.01, -7.24, 20.306], [-3.496, -5.802, 20.294]]}, "structure_relaxed_in_r2scan": {"lattice_angstrom": [[-5.035, 0.0, 0.0], [-2.518, -10.071, 0.0], [2.724, 3.337, 33.735]], "species": ["Ti", "Ti", "Ti", "Ti", "Ti", "Ti", "Ti", "N", "N", "N", "N", "N", "N", "N", "Ti", "Ti", "Ti", "Ti", "Ti", "Ti", "Ti", "O", "O", "O", "O", "O", "O", "O", "O", "C", "C", "C", "C", "C", "C", "C", "C", "C", "C", "C", "C", "C", "C", "C", "C", "C", "C", "C", "C", "C", "C", "C", "C", "C", "C", "C", "C", "C", "C", "C", "C", "C", "C", "C", "C", "C", "C", "C", "C", "C", "C", "C", "C", "C", "C", "C", "C", "C", "C", "C", "C", "C", "C", "C", "C", "C", "C", "C", "C", "C", "C", "C", "C", "C", "C", "C", "C", "C", "C", "C", "C", "C", "C", "C", "C", "C", "C", "C", "C", "C", "C", "C", "C", "C", "C", "C", "C", "C", "C", "C", "C", "C", "C", "C", "C", "C", "C", "C", "C", "C", "C", "C", "C", "C", "C", "C", "C", "C", "C", "C", "C", "C", "C", "C", "C", "C", "C", "C", "C", "C", "C", "C", "C", "C", "C", "C", "C", "C", "C", "C", "C", "C", "C", "C", "C", "C", "C", "C", "C", "C", "C", "C", "C", "C", "C", "C", "C", "C", "C", "C", "C", "O", "O", "O", "O", "O", "O", "O", "O", "Ti", "Ti", "Ti", "Ti", "Ti", "Ti", "Ti", "N", "N", "N", "N", "N", "N", "N", "Ti", "Ti", "Ti", "Ti", "Ti", "Ti", "Ti", "N", "N", "N", "N", "N", "N", "N", "Ti", "Ti", "Ti", "Ti", "Ti", "Ti", "Ti", "N", "N", "N", "N", "N", "N", "N", "Ti", "Ti", "Ti", "Ti", "Ti", "Ti", "Ti", "N", "N", "N", "N", "N", "N", "N"], "cartesian_positions_angstrom": [[-4.557, -6.234, -12.243], [-2.037, -7.675, -12.232], [-2.038, -4.797, -12.224], [-4.545, -9.124, -12.231], [-4.551, -0.475, -12.21], [-4.54, -3.344, -12.219], [-2.03, -1.93, -12.211], [-5.395, -7.67, -11.005], [-5.392, -4.808, -11.001], [-2.855, -6.236, -10.966], [-2.867, -0.471, -10.974], [-2.857, -9.11, -10.951], [-5.378, -1.923, -10.958], [-2.858, -3.357, -10.94], [-3.724, -7.667, -9.852], [-3.715, -4.805, -9.836], [-1.164, -0.496, -9.795], [-3.662, -1.881, -9.763], [-1.143, -3.394, -9.774], [-6.191, -9.076, -9.757], [-6.192, -6.247, -9.74], [-5.16, -4.957, -8.428], [-5.15, -7.603, -8.427], [-2.459, -7.53, -8.387], [-2.644, -0.147, -8.413], [-2.48, -5.092, -8.37], [-5.121, -2.379, -8.386], [-2.51, -9.967, -8.35], [-2.495, -2.642, -8.357], [-5.479, -5.017, -7.075], [-5.475, -7.569, -7.075], [-2.082, -7.551, -7.065], [-2.962, -0.042, -7.071], [-2.088, -5.046, -7.058], [-4.634, 0.006, -7.05], [-2.11, -2.523, -7.052], [-5.472, -2.474, -7.059], [-5.107, -6.296, -6.27], [-5.106, -8.824, -6.262], [-2.431, -6.299, -6.235], [-5.112, -3.766, -6.258], [-2.439, -8.808, -6.232], [-2.436, -3.782, -6.235], [-2.542, -1.267, -6.236], [-5.061, -1.245, -6.232], [-3.776, -3.783, -5.419], [-3.775, -6.294, -5.431], [-3.776, -8.807, -5.418], [-3.796, -1.325, -5.332], [-1.275, -1.192, -5.329], [-6.285, -6.294, -5.266], [-6.29, -8.814, -5.268], [-1.255, -3.772, -5.267], [-3.778, -5.039, -4.499], [-3.781, -7.551, -4.501], [-3.78, -2.54, -4.461], [-3.778, -10.046, -4.46], [-3.779, -0.019, -4.436], [-1.262, -2.502, -4.434], [-6.289, -5.032, -4.41], [-6.286, -7.552, -4.409], [-5.036, -10.071, -3.561], [-5.036, -7.553, -3.561], [-5.036, -5.036, -3.561], [-2.518, -10.071, -3.561], [-2.518, -7.553, -3.561], [-2.518, -5.036, -3.561], [-2.518, -2.518, -3.561], [-5.036, -2.518, -3.561], [-5.036, -8.812, -2.67], [-5.036, -6.294, -2.67], [-5.036, -3.777, -2.67], [-2.518, -8.812, -2.67], [-2.518, -6.294, -2.67], [-2.518, -3.777, -2.67], [-2.518, -1.259, -2.67], [-5.036, -1.259, -2.67], [-1.259, -1.259, -1.78], [-3.777, -8.812, -1.78], [-3.777, -6.294, -1.78], [-3.777, -1.259, -1.78], [-6.294, -8.812, -1.78], [-6.294, -6.294, -1.78], [-1.259, -3.777, -1.78], [-3.777, -3.777, -1.78], [-3.777, -10.071, -0.89], [-3.777, -7.553, -0.89], [-3.777, -5.036, -0.89], [-3.777, 0.0, -0.89], [-6.294, -7.553, -0.89], [-6.294, -5.036, -0.89], [-1.259, -2.518, -0.89], [-3.777, -2.518, -0.89], [-5.036, -2.518, 0.0], [-2.518, -10.071, 0.0], [-2.518, -7.553, 0.0], [-2.518, -2.518, 0.0], [-5.036, -10.071, 0.0], [-5.036, -7.553, 0.0], [-5.036, -5.036, 0.0], [-2.518, -5.036, 0.0], [-5.036, -1.259, 0.89], [-2.518, -8.812, 0.89], [-2.518, -6.294, 0.89], [-2.518, -1.259, 0.89], [-5.036, -8.812, 0.89], [-5.036, -6.294, 0.89], [-5.036, -3.777, 0.89], [-2.518, -3.777, 0.89], [-3.777, -3.777, 1.78], [-3.777, -1.259, 1.78], [-6.294, -8.812, 1.78], [-1.259, -3.777, 1.78], [-1.259, -1.259, 1.78], [-3.777, -8.812, 1.78], [-3.777, -6.294, 1.78], [-6.294, -6.294, 1.78], [-3.777, -2.518, 2.67], [-6.294, -10.071, 2.67], [-6.294, -7.553, 2.67], [-1.259, -2.518, 2.67], [-3.777, -10.071, 2.67], [-3.777, -7.553, 2.67], [-3.777, -5.036, 2.67], [-1.259, -5.036, 2.67], [-2.518, -5.036, 3.561], [-2.518, -2.518, 3.561], [-5.036, -10.071, 3.561], [-5.036, -5.036, 3.561], [-5.036, -2.518, 3.561], [-2.518, -10.071, 3.561], [-2.518, -7.553, 3.561], [-5.036, -7.553, 3.561], [-5.033, -3.763, 4.449], [-2.519, -3.763, 4.45], [-5.034, -6.307, 4.45], [-2.515, -6.308, 4.451], [-2.516, -1.271, 4.454], [-2.517, -8.8, 4.451], [-5.036, -8.8, 4.451], [-5.035, -1.27, 4.452], [-1.258, -3.766, 5.336], [-3.776, -3.765, 5.339], [-3.775, -6.31, 5.339], [-6.291, -6.309, 5.34], [-1.258, -1.271, 5.342], [-3.776, -1.272, 5.345], [-3.777, -8.805, 5.338], [-6.295, -8.803, 5.342], [-1.255, -5.038, 6.176], [-3.77, -5.035, 6.178], [-3.78, -10.072, 6.187], [-3.778, -0.0, 6.188], [-3.776, -7.562, 6.277], [-1.258, -2.517, 6.277], [-6.295, -7.556, 6.284], [-3.774, -2.521, 6.286], [-2.509, -5.035, 7.031], [-5.029, -5.039, 7.028], [-0.006, -0.004, 7.041], [-5.038, -10.075, 7.05], [-2.527, -7.554, 7.205], [-5.027, -7.552, 7.207], [-5.043, -2.516, 7.204], [-2.508, -2.521, 7.209], [-5.036, -3.857, 8.006], [-2.505, -3.856, 8.014], [-2.518, -6.216, 8.01], [-2.525, -8.891, 8.02], [-5.046, -1.183, 8.023], [-5.02, -6.217, 8.013], [-2.524, -1.189, 8.037], [-5.036, -8.886, 8.034], [-3.772, -4.162, 8.8], [-6.287, -5.911, 8.8], [-1.245, -4.269, 8.841], [-3.762, -5.805, 8.844], [-3.778, -9.243, 8.851], [-6.307, -9.252, 8.839], [-3.793, -0.82, 8.842], [-1.265, -0.836, 8.852], [-3.76, -3.613, 10.056], [-6.279, -6.464, 10.052], [-1.206, -4.014, 10.196], [-1.222, -1.307, 10.164], [-3.849, -1.191, 10.16], [-3.74, -8.778, 10.167], [-6.367, -8.885, 10.16], [-3.716, -6.063, 10.2], [-2.665, -7.229, 11.467], [-5.179, -2.883, 11.476], [-0.13, -0.017, 11.504], [-2.702, -4.373, 11.558], [-5.216, -5.743, 11.563], [-2.614, -1.451, 11.623], [-5.13, -8.66, 11.629], [-3.49, -2.896, 12.704], [-6.006, -4.322, 12.743], [-6.01, -7.217, 12.705], [-0.93, -1.459, 12.748], [-3.489, -5.793, 12.745], [-3.478, -0.02, 12.744], [-3.448, -8.65, 12.75], [-1.796, -2.903, 13.978], [-4.304, -4.322, 13.979], [-4.305, -1.462, 13.985], [-1.788, -5.791, 13.977], [-4.314, -7.209, 13.986], [-6.825, -8.65, 13.988], [-1.773, -0.02, 14.002], [-5.157, -8.652, 15.246], [-2.636, -7.212, 15.239], [-5.164, -5.775, 15.24], [-2.641, -1.462, 15.247], [-0.109, -0.022, 15.247], [-2.647, -4.337, 15.239], [-5.156, -2.901, 15.238], [-0.974, -1.458, 16.514], [-3.483, -0.016, 16.522], [-3.487, -8.651, 16.518], [-6.014, -4.341, 16.507], [-3.49, -2.892, 16.527], [-6.006, -7.224, 16.525], [-3.494, -5.778, 16.514], [-1.808, -0.02, 17.754], [-6.842, -8.654, 17.755], [-4.325, -7.214, 17.75], [-1.806, -2.898, 17.743], [-4.324, -1.458, 17.749], [-1.809, -5.778, 17.744], [-4.326, -4.337, 17.741], [-5.166, -2.904, 18.97], [-2.639, -1.463, 18.984], [-0.125, -0.026, 18.971], [-5.162, -5.768, 18.97], [-2.64, -4.337, 18.977], [-5.158, -8.646, 18.985], [-2.644, -7.215, 18.982], [-0.971, -1.455, 20.248], [-3.492, -0.018, 20.256], [-3.487, -8.652, 20.257], [-6.01, -4.34, 20.246], [-3.505, -2.897, 20.25], [-6.005, -7.216, 20.254], [-3.498, -5.778, 20.254]]}}], "notes_on_the_results": {"notes": ["the search could add or remove atoms at the chemical potentials given, as if from a reservoir, and the interface energy includes what that gained; had the two crystals been their only source, with pure elements left over, the same cells would give −2.37 J/m², or less if those elements reacted in turn"]}, "run_times": ["structure search with the learned potential PET-MAD, 5 runs (151 to 245 atoms): 878 to 2,176 s each on 16 vCPUs (AMD EPYC, Intel Xeon).", "r²SCAN relaxation in our DFT code, 2 runs (192 to 245 atoms): 526 to 824 s each on 16 vCPUs (AMD EPYC).", "r²SCAN single point in our DFT code, 2 runs (192 to 245 atoms): 776 to 2,461 s each on 16 vCPUs (AMD EPYC, Intel Xeon)."]}